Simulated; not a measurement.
{"formula": "PaMo6S8", "space_group": "R-3", "property": "effective masses", "method": {"name": "r²SCAN without spin–orbit coupling or phonons, as the bare bands' conductivity masses, averaged over each edge's carriers at 300 K", "program": "The DFT code and BoltzTraP2 26.3.1"}, "notes": ["A carrier's mass is the harmonic mean over directions.", "The distance to the next band is the least at one k-point, among the states within 0.1 eV of the edge.", "The masses are averaged over magnetic domains.", "A density-of-states mass is that of one band with both spins which would hold as many carriers.", "The moments are held in their order, which a real crystal may have lost at 300 K. Another order, even of nearly the same energy, can halve or double a heavy mass.", "In reality an actinide's 5f bands are much changed by spin–orbit coupling and by correlation, which are left out, so the figures for any edge that is made of them are only a rough guide.", "Coordinates of k are in the reciprocal axes of the conventional cell.", "The remaining notes are on the crystal's structure and ground state.", "Few compounds of Pa have been made, so a missing competing phase is likelier than usual.", "A partly filled 5f shell has several states in r²SCAN, and a calculation can end in one that is up to 0.1 eV per atom above the lowest, with another gap and another ranking of the magnetic orders.", "r²SCAN puts the filled 5f levels of protactinium too high and the empty ones too low, so the real gap may be much wider than r²SCAN's.", "With spin–orbit coupling a gap in r²SCAN is usually too narrow, so it needn't be nearer the real one than the gap without.", "r²SCAN can choose the wrong magnetic order, or give one to a crystal that really has none."], "caution": "Some of these results are doubtful; see the notes after them.", "structure": {"cell": {"a": 9.098, "c": 11.389}, "sites": [["Pa", "3a", 0, 0, 0], ["Mo", "18f", 0.0181, 0.1762, 0.4034], ["S", "6c", 0, 0, 0.2399], ["S", "18f", 0.0044, 0.6228, 0.7489]], "relaxed_in": "r²SCAN", "starting_structure": "a calculated one from the Open Quantum Materials Database"}, "values": {"electron_mass_mₑ": 4.3, "electron_masses_by_direction_mₑ": {"in the ab plane": 4.0, "along c": 5.0}, "electron_density_of_states_mass_mₑ": 3.2, "effective_density_of_conduction_states_at_300_K_per_cm3": 1.4e+20, "conduction_bottom_at": "zone-boundary point k = (0, 0.5, 1)", "distance_to_the_next_conduction_band_of_its_spin_eV": 0.0, "distance_to_the_conduction_bottom_of_the_other_spin_eV": 0.4, "hole_mass_mₑ": 3.0, "hole_masses_by_direction_mₑ": {"in the ab plane": 3.0, "along c": 3.0}, "hole_density_of_states_mass_mₑ": 3.1, "effective_density_of_valence_states_at_300_K_per_cm3": 1.3e+20, "valence_top_at": "near k = (0.18, −0.15, 0.39)", "distance_to_the_next_valence_band_of_its_spin_eV": 0.21, "distance_to_the_valence_top_of_the_other_spin_eV": 0.22}, "ground_state": {"method": "r²SCAN", "program": "dft", "energy_above_hull_meV_per_atom": 0, "magnetic_order": "ferromagnetic", "kind_of_order_is_decided_in_this_method": false}, "notes_on_the_results": {"notes": ["HSE06 puts the conduction bottom at zone-boundary point k = (0, 0, 1.5), so the electrons' masses may differ from these.", "HSE06 puts the valence top at zone-boundary point k = (0.5, 0, 0.5), so the holes' masses may differ from these.", "The gap of these bands, 0.45 eV, is well under HSE06's, 1.39, so their edges may be other states than the real ones, or have other shapes.", "The remaining notes are on the crystal's structure and ground state.", "The ground state's moments on protactinium are the spins alone, without the orbital moments that spin–orbit coupling brings. The real moments on protactinium, and their order, may be quite different, or they may vanish.", "The magnetic order is undecided, since the lowest states are too close to rank with confidence.", "The gap depends on the order: in r²SCAN and on the same k-points, another state, with opposed spins and no net moment, has a gap that is 0.10 eV wider.", "A distortion to a lower symmetry strains the crystal by up to 0.4%, which is averaged out in the structure that is given."], "on_the_method": {"known_error": "We have no test on magnets or on bands as narrow as its electrons' and holes', whose masses depend strongly on the functional, and whose real carriers often hop as small polarons."}}, "run_times": {"this_property": ["r²SCAN single point with band energies, 6 runs (15 atoms, 128 k-points, spin-polarised): from 29 s (bands at 1 k-point) to 95 s (bands at 320 k-points) on 16 vCPUs, summing to 5.6 min.", "BoltzTraP2, band interpolation and Boltzmann transport (15 atoms, 12 bands, 626 irreducible k-points): 10 s on 4 vCPUs (AMD EPYC).", "Together these used 90 vCPU-minutes."]}}